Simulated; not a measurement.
{"subject": "A step of wet etching: the Si–N bond of SiF₃–N(SiH₃)₂, attacked in water by HF, with 6 further water molecules", "context": "The cluster is a free molecule that stands for one site of silicon nitride, with no lattice to hold it. The etchant is met in dilute HF. Clusters and etchants are crossed systematically, so this needn't be a workable etch, and one step's rate isn't a film's etch rate.", "cluster_smiles": "F[Si:1](F)(F)[N:2]([SiH3])[SiH3]", "etchant_smiles": "[FH:3]", "numbered_atoms": "1 is the centre, 2 leaves it, and 3 or an atom like it attacks. Protons on N, O, S and halogens are free to move, so the names are of the starting forms.", "total_charge": 0, "method": {"search": "A learned potential (OrbMol-v2), with a correction for the solvent that we fitted to DFT, searched at random for the complexes, intermediates and saddles, with protons passing directly or by way of the other molecules. It kept only paths on which the named etchant breaks the named bond, though a water may bind the centre too, and which leave the cluster's other bonds whole. So an attack by another of the molecules, on another bond or on a capping group may be faster. Most of that search ran on a quicker network that we taught to copy the potential, which then refined the lowest. All structures are closed shells, so no path by way of radicals, or of the solid's own electrons and holes, was searched.", "structures_and_vibrations": "B3LYP-D4 in PySCF, in a C-PCM continuum of water with SMD's radii (but at least 2 Å for metals), then converged the lowest candidates, followed each saddle downhill to both its ends by relaxations in short steps, and gave the vibrations, by differences of its forces. Its basis is def2-SVP on H to F, and def2-TZVP on heavier atoms without the main groups' f functions, with diffuse functions on N, chalcogens and halogens. Every structure, vibration and energy here is from DFT or beyond. ", "energies": "Final energies are single points by PySCF, in the def2-TZVPD basis with density fitting, in SMD's continuum of water at 25 °C, with SMD18's radii for Br and I and at least 2 Å for each metal. Elements past Kr have def2's scalar-relativistic core potentials, and there is no other relativity, no spin–orbit coupling and no counterpoise correction. The second continuum is C-PCM, with 1.2 times the van der Waals radii (1.32 Å for H, and at least 2.4 Å for metals) and no surface tensions. The values in a vacuum are on the same structures. There most ions with two or more negative charges don't bind their last electrons, which only the basis holds in. CCSD(T) is a composite estimate of its basis limit in a vacuum, with ωB97M-V's solvation energy added: Hartree–Fock in quadruple zeta, MP2's correlation extrapolated from triple and quadruple zeta (both by PySCF), and Psi4's DLPNO-CCSD(T) less its local MP2 in triple zeta, with its normal cut-offs, but for a tight one on pairs and looser ones on triples. The bases are jun-cc-pV(n+d)Z for H, B to F and Al to Cl, cc-pwCVnZ for the d block, and aug-cc-pwCVnZ less its highest diffuse shell for the heavier p block, with core potentials from Cu on. The d block's outer cores and the heavier p block's d shells are correlated, and other cores are frozen. On 14 small reactions of ours, the local approximation was 0.014 eV (0.6% of their mean size) from canonical CCSD(T) on average, and at most 0.04 eV (3%), and bound every complex a little too weakly.", "charges_and_bond_orders": "Charges, Wiberg's bond orders (both in intrinsic atomic orbitals) and frontier levels are ωB97M-V's in SMD. Atoms are numbered by their lines in that point's own structure, and angles are in degrees.", "free_energies": "A free energy adds to each method's energy the zero-point and thermal terms of a rigid rotor and harmonic oscillator, with Grimme's free-rotor entropy for soft modes, at 1 mol/L. Each state is the lowest arrangement that was found for it, with no symmetry number or entropy of conformers, so values are for one bond. Changes of conformer and of hydrogen bonds, the moves of protons away from an intermediate's centre or within the reactants' and products' complexes, and a metal's uptake of water are all taken to be fast.", "barriers_and_rates": "The barrier is the largest rise in free energy along the path, from the separate reactants, their complex, or any intermediate that is reached before that rise's top. B3LYP-D4, with estimated thermal terms, judges which minima off the path are so reached. But where such a minimum seemed deep enough to raise the barrier, and its way in lay within about 30 kJ/mol of that top, ωB97M-V at 25 °C settles it for all methods. Every method's barrier is along the path that is lowest by ωB97M-V, which needn't be its own lowest. Rates are Eyring's, with no tunnelling or recrossing. The continuum is that of pure water at 25 °C at every temperature, which is a rough stand-in for a hot or concentrated bath, and its own entropy is counted in the energy. Bringing molecules together costs a gas's entropy here, so a barrier from the separate reactants probably grows too fast with temperature, by roughly 15 kJ/mol in 100 K, and these rates give no reliable activation energy."}, "known_errors": "These calculations missed their check against measurements, in every method. On 31 measured rates of molecules in water, ωB97M-V's barriers are 13 kJ/mol (17%) off on average, which is over a hundredfold in rate. It orders 49 of 53 clearly different pairs of molecules' rates rightly, but its differences are about as far off as the measured ones are large. Against 19 etch rates of Si, Ge and their compounds, each taken as one site's barrier, it's 27 kJ/mol (30%) off, and orders only 16 of 21 clear pairs rightly, so it doesn't predict selectivities. Its 22 activation energies are 30 kJ/mol (51%) too low on average. No molecule tested an oxidation, fluoride's attack on Si, or any bond of Si or Ge but Si–O, and nothing tested HfO₂, ZrO₂, a low-k film or any III–V compound but AlN. For Si–N bonds, ωB97M-V's barriers are 38 kJ/mol (40%) too low on average against six etch rates of silicon nitride, and they wrongly make it faster than silica in dilute HF. In our own tests, three new searches in place of the one, with an earlier and less thorough way of following them up, moved 102 barriers by 4 kJ/mol (6%) on average, 13 of them by over 10, and by at most 26. Converging and vibrating the structures again in a triple-zeta basis on every atom moved 21 smaller cases' barriers by 1.2 kJ/mol (1.4%) on average, and by at most 4. The forces leave out the grid's response. Adding it, on a finer grid, moved 34 structures' free energies by 0.3 kJ/mol on average (0.4% of a typical barrier), and by at most 3.", "separate_reactants": {"about": "The zero of every level is the cluster alone at 1 mol/L, and the etchant together with its waters at 1 mol/L, each in the continuum.", "cluster": {"centre": "Si2", "centre's_charge": 2.08, "centre's_neighbours": [{"atoms": "Si2–N5", "group": "N(Si)(Si), which leaves", "length_ang": 1.675, "bond_order": 0.83, "charge": -1.36, "hydrogen_bonds_accepted": 0}, {"atoms": "Si2–F1", "group": "F", "length_ang": 1.591, "bond_order": 0.66, "charge": -0.56, "hydrogen_bonds_accepted": 0, "angle_from_the_leaving_atom": 114}, {"atoms": "Si2–F3", "group": "F", "length_ang": 1.592, "bond_order": 0.65, "charge": -0.56, "hydrogen_bonds_accepted": 0, "angle_from_the_leaving_atom": 110}, {"atoms": "Si2–F4", "group": "F", "length_ang": 1.592, "bond_order": 0.66, "charge": -0.56, "hydrogen_bonds_accepted": 0, "angle_from_the_leaving_atom": 114}], "highest_filled_eV": -10.519, "lowest_empty_eV": 0.73}, "etchant_with_its_waters": {"molecules": "HF + 6 H₂O", "highest_filled_eV": -11.589}}, "mechanism": "associative: the centre takes a new group, and the bond breaks afterwards", "lowest_path_found": [{"point": "held point 1", "what": "No lower saddle was found for this part, in which Si2–F8 forms and H24 moves from F8 to O13. In its place this is the structure relaxed with Si2–F8 held apart, from which DFT falls to the bonded side when it's let go.", "force_left_on_that_bond_eV_per_ang": 0.09, "free_energy_at_25_C_kJ_per_mol": {"ωB97M-V": 28.7, "PBE0-D3(BJ)": 33.4, "r²SCAN-D4": 26.1, "LC-ωPBE-D3(BJ)": 32.6, "ωB97M-V in C-PCM": 36.0}, "energy_without_thermal_terms_by_ωB97M-V_kJ_per_mol": -26.7, "centre": "Si2", "centre's_charge": 2.05, "centre's_neighbours": [{"atoms": "Si2–N5", "group": "N(Si)(Si), which leaves", "length_ang": 1.677, "bond_order": 0.83, "charge": -1.35, "hydrogen_bonds_accepted": 0}, {"atoms": "Si2–F1", "group": "F", "length_ang": 1.59, "bond_order": 0.65, "charge": -0.56, "hydrogen_bonds_accepted": 0, "angle_from_the_leaving_atom": 115}, {"atoms": "Si2–F3", "group": "F", "length_ang": 1.597, "bond_order": 0.65, "charge": -0.57, "hydrogen_bonds_accepted": 0, "angle_from_the_leaving_atom": 111}, {"atoms": "Si2–F4", "group": "F", "length_ang": 1.587, "bond_order": 0.66, "charge": -0.56, "hydrogen_bonds_accepted": 0, "angle_from_the_leaving_atom": 113}, {"atoms": "Si2–F8", "group": "FH", "length_ang": 3.277, "bond_order": 0, "charge": -0.59, "hydrogen_bonds_accepted": 1, "angle_from_the_leaving_atom": 77}]}, {"point": "intermediate 1", "what": "an adduct", "molecules": "Si₃H₆NF₄⁻ + H₃O⁺ + 5 H₂O", "free_energy_at_25_C_kJ_per_mol": {"ωB97M-V": -15.3, "PBE0-D3(BJ)": -7.9, "r²SCAN-D4": -16.9, "LC-ωPBE-D3(BJ)": -9.0, "ωB97M-V in C-PCM": -0.3}, "energy_without_thermal_terms_by_ωB97M-V_kJ_per_mol": -88.5, "centre": "Si2", "centre's_charge": 1.98, "centre's_neighbours": [{"atoms": "Si2–N5", "group": "N(Si)(Si), which leaves", "length_ang": 1.727, "bond_order": 0.76, "charge": -1.33, "hydrogen_bonds_accepted": 0}, {"atoms": "Si2–F1", "group": "F", "length_ang": 1.634, "bond_order": 0.6, "charge": -0.59, "hydrogen_bonds_accepted": 0, "angle_from_the_leaving_atom": 123}, {"atoms": "Si2–F3", "group": "F", "length_ang": 1.717, "bond_order": 0.48, "charge": -0.59, "hydrogen_bonds_accepted": 1, "angle_from_the_leaving_atom": 93}, {"atoms": "Si2–F4", "group": "F", "length_ang": 1.717, "bond_order": 0.48, "charge": -0.59, "hydrogen_bonds_accepted": 1, "angle_from_the_leaving_atom": 93}, {"atoms": "Si2–F8", "group": "F", "length_ang": 1.645, "bond_order": 0.58, "charge": -0.58, "hydrogen_bonds_accepted": 1, "angle_from_the_leaving_atom": 121}]}, {"point": "saddle 1", "what": "Between the two ends of its descents, Si2–O12 forms.", "unstable_mode_per_cm": "65i", "that_mode_mostly_changes": ["Si2–O12"], "free_energy_at_25_C_kJ_per_mol": {"ωB97M-V": 16.2, "PBE0-D3(BJ)": 28.1, "r²SCAN-D4": 15.5, "LC-ωPBE-D3(BJ)": 24.8, "ωB97M-V in C-PCM": 35.4}, "energy_without_thermal_terms_by_ωB97M-V_kJ_per_mol": -63.8, "centre": "Si2", "centre's_charge": 1.97, "centre's_neighbours": [{"atoms": "Si2–N5", "group": "N(Si)(Si), which leaves", "length_ang": 1.766, "bond_order": 0.69, "charge": -1.32, "hydrogen_bonds_accepted": 0}, {"atoms": "Si2–F1", "group": "F", "length_ang": 1.641, "bond_order": 0.58, "charge": -0.61, "hydrogen_bonds_accepted": 0, "angle_from_the_leaving_atom": 106}, {"atoms": "Si2–F3", "group": "F", "length_ang": 1.681, "bond_order": 0.52, "charge": -0.61, "hydrogen_bonds_accepted": 0, "angle_from_the_leaving_atom": 91}, {"atoms": "Si2–F4", "group": "F", "length_ang": 1.711, "bond_order": 0.49, "charge": -0.59, "hydrogen_bonds_accepted": 1, "angle_from_the_leaving_atom": 90}, {"atoms": "Si2–F8", "group": "F", "length_ang": 1.681, "bond_order": 0.54, "charge": -0.58, "hydrogen_bonds_accepted": 1, "angle_from_the_leaving_atom": 156}, {"atoms": "Si2–O12", "group": "OH₂", "length_ang": 2.673, "bond_order": 0.1, "charge": -0.72, "hydrogen_bonds_accepted": 1, "angle_from_the_leaving_atom": 82}]}, {"point": "intermediate 2", "what": "an adduct", "molecules": "Si₃H₈NOF₄⁻ + H₃O⁺ + 4 H₂O", "free_energy_at_25_C_kJ_per_mol": {"ωB97M-V": 8.1, "PBE0-D3(BJ)": 23.8, "r²SCAN-D4": 8.1, "LC-ωPBE-D3(BJ)": 17.2, "ωB97M-V in C-PCM": 30.9}, "energy_without_thermal_terms_by_ωB97M-V_kJ_per_mol": -81.0, "centre": "Si2", "centre's_charge": 1.93, "centre's_neighbours": [{"atoms": "Si2–N5", "group": "N(Si)(Si), which leaves", "length_ang": 1.811, "bond_order": 0.61, "charge": -1.33, "hydrogen_bonds_accepted": 0}, {"atoms": "Si2–F1", "group": "F", "length_ang": 1.685, "bond_order": 0.53, "charge": -0.64, "hydrogen_bonds_accepted": 0, "angle_from_the_leaving_atom": 97}, {"atoms": "Si2–F3", "group": "F", "length_ang": 1.692, "bond_order": 0.5, "charge": -0.63, "hydrogen_bonds_accepted": 0, "angle_from_the_leaving_atom": 93}, {"atoms": "Si2–F4", "group": "F", "length_ang": 1.749, "bond_order": 0.44, "charge": -0.58, "hydrogen_bonds_accepted": 1, "angle_from_the_leaving_atom": 90}, {"atoms": "Si2–F8", "group": "F", "length_ang": 1.723, "bond_order": 0.49, "charge": -0.61, "hydrogen_bonds_accepted": 1, "angle_from_the_leaving_atom": 173}, {"atoms": "Si2–O12", "group": "OH₂", "length_ang": 1.907, "bond_order": 0.39, "charge": -0.7, "hydrogen_bonds_accepted": 0, "angle_from_the_leaving_atom": 89}]}, {"point": "saddle 2", "what": "Between the two ends of its descents, H22 moves from O9 to N5 and H26 moves from O11 to O9.", "unstable_mode_per_cm": "462i", "that_mode_mostly_changes": ["O11–H26", "O9–H26"], "free_energy_at_25_C_kJ_per_mol": {"ωB97M-V": 11.8, "PBE0-D3(BJ)": 22.8, "r²SCAN-D4": 2.9, "LC-ωPBE-D3(BJ)": 15.3, "ωB97M-V in C-PCM": 32.0}, "energy_without_thermal_terms_by_ωB97M-V_kJ_per_mol": -59.9, "centre": "Si2", "centre's_charge": 1.93, "centre's_neighbours": [{"atoms": "Si2–N5", "group": "N(Si)(Si), which leaves", "length_ang": 1.84, "bond_order": 0.58, "charge": -1.29, "hydrogen_bonds_accepted": 1}, {"atoms": "Si2–F1", "group": "F", "length_ang": 1.721, "bond_order": 0.48, "charge": -0.61, "hydrogen_bonds_accepted": 1, "angle_from_the_leaving_atom": 92}, {"atoms": "Si2–F3", "group": "F", "length_ang": 1.693, "bond_order": 0.51, "charge": -0.62, "hydrogen_bonds_accepted": 0, "angle_from_the_leaving_atom": 95}, {"atoms": "Si2–F4", "group": "F", "length_ang": 1.692, "bond_order": 0.51, "charge": -0.63, "hydrogen_bonds_accepted": 0, "angle_from_the_leaving_atom": 94}, {"atoms": "Si2–F8", "group": "F", "length_ang": 1.697, "bond_order": 0.5, "charge": -0.61, "hydrogen_bonds_accepted": 1, "angle_from_the_leaving_atom": 95}, {"atoms": "Si2–O12", "group": "OH₂", "length_ang": 1.928, "bond_order": 0.39, "charge": -0.69, "hydrogen_bonds_accepted": 0, "angle_from_the_leaving_atom": 179}], "other_changing_bonds": [{"atoms": "N5–H22", "length_ang": 1.68, "bond_order": 0.16}, {"atoms": "O9–H22", "length_ang": 1.029, "bond_order": 0.67}, {"atoms": "O9–H26", "length_ang": 1.179, "bond_order": 0.45}, {"atoms": "O11–H26", "length_ang": 1.239, "bond_order": 0.39}]}, {"point": "intermediate 3", "what": "an adduct", "molecules": "Si₃H₉NOF₄ + 5 H₂O", "free_energy_at_25_C_kJ_per_mol": {"ωB97M-V": -34.4, "PBE0-D3(BJ)": -17.7, "r²SCAN-D4": -31.6, "LC-ωPBE-D3(BJ)": -29.1, "ωB97M-V in C-PCM": -23.4}, "energy_without_thermal_terms_by_ωB97M-V_kJ_per_mol": -116.7, "centre": "Si2", "centre's_charge": 1.96, "centre's_neighbours": [{"atoms": "Si2–N5", "group": "NH(Si)(Si), which leaves", "length_ang": 1.993, "bond_order": 0.42, "charge": -1.09, "hydrogen_bonds_accepted": 0}, {"atoms": "Si2–F1", "group": "F", "length_ang": 1.691, "bond_order": 0.52, "charge": -0.6, "hydrogen_bonds_accepted": 1, "angle_from_the_leaving_atom": 179}, {"atoms": "Si2–F3", "group": "F", "length_ang": 1.689, "bond_order": 0.51, "charge": -0.61, "hydrogen_bonds_accepted": 1, "angle_from_the_leaving_atom": 88}, {"atoms": "Si2–F4", "group": "F", "length_ang": 1.673, "bond_order": 0.54, "charge": -0.63, "hydrogen_bonds_accepted": 0, "angle_from_the_leaving_atom": 88}, {"atoms": "Si2–F8", "group": "F", "length_ang": 1.681, "bond_order": 0.51, "charge": -0.62, "hydrogen_bonds_accepted": 0, "angle_from_the_leaving_atom": 89}, {"atoms": "Si2–O11", "group": "OH₂", "length_ang": 1.822, "bond_order": 0.45, "charge": -0.72, "hydrogen_bonds_accepted": 0, "angle_from_the_leaving_atom": 87}]}, {"point": "saddle 3", "what": "Between the two ends of its descents, H27 moves from O11 to O9.", "unstable_mode_per_cm": "416i", "that_mode_mostly_changes": ["O11–H27", "O9–H27"], "free_energy_at_25_C_kJ_per_mol": {"ωB97M-V": -26.5, "PBE0-D3(BJ)": -13.0, "r²SCAN-D4": -28.6, "LC-ωPBE-D3(BJ)": -22.6, "ωB97M-V in C-PCM": -14.1}, "energy_without_thermal_terms_by_ωB97M-V_kJ_per_mol": -102.9, "centre": "Si2", "centre's_charge": 1.95, "centre's_neighbours": [{"atoms": "Si2–N5", "group": "NH(Si)(Si), which leaves", "length_ang": 2.025, "bond_order": 0.39, "charge": -1.1, "hydrogen_bonds_accepted": 0}, {"atoms": "Si2–F1", "group": "F", "length_ang": 1.699, "bond_order": 0.51, "charge": -0.6, "hydrogen_bonds_accepted": 1, "angle_from_the_leaving_atom": 179}, {"atoms": "Si2–F3", "group": "F", "length_ang": 1.698, "bond_order": 0.49, "charge": -0.61, "hydrogen_bonds_accepted": 1, "angle_from_the_leaving_atom": 88}, {"atoms": "Si2–F4", "group": "F", "length_ang": 1.688, "bond_order": 0.52, "charge": -0.62, "hydrogen_bonds_accepted": 0, "angle_from_the_leaving_atom": 88}, {"atoms": "Si2–F8", "group": "F", "length_ang": 1.686, "bond_order": 0.52, "charge": -0.64, "hydrogen_bonds_accepted": 0, "angle_from_the_leaving_atom": 88}, {"atoms": "Si2–O11", "group": "OH", "length_ang": 1.766, "bond_order": 0.52, "charge": -0.79, "hydrogen_bonds_accepted": 1, "angle_from_the_leaving_atom": 88}], "other_changing_bonds": [{"atoms": "O9–H27", "length_ang": 1.166, "bond_order": 0.46}, {"atoms": "O11–H27", "length_ang": 1.254, "bond_order": 0.37}]}, {"point": "intermediate 4", "what": "an adduct", "molecules": "Si₃H₈NOF₄⁻ + H₃O⁺ + 4 H₂O", "free_energy_at_25_C_kJ_per_mol": {"ωB97M-V": -27.4, "PBE0-D3(BJ)": -13.6, "r²SCAN-D4": -28.9, "LC-ωPBE-D3(BJ)": -23.7, "ωB97M-V in C-PCM": -14.8}, "energy_without_thermal_terms_by_ωB97M-V_kJ_per_mol": -107.0, "centre": "Si2", "centre's_charge": 1.95, "centre's_neighbours": [{"atoms": "Si2–N5", "group": "NH(Si)(Si), which leaves", "length_ang": 2.015, "bond_order": 0.4, "charge": -1.09, "hydrogen_bonds_accepted": 0}, {"atoms": "Si2–F1", "group": "F", "length_ang": 1.703, "bond_order": 0.51, "charge": -0.6, "hydrogen_bonds_accepted": 1, "angle_from_the_leaving_atom": 178}, {"atoms": "Si2–F3", "group": "F", "length_ang": 1.705, "bond_order": 0.49, "charge": -0.61, "hydrogen_bonds_accepted": 1, "angle_from_the_leaving_atom": 87}, {"atoms": "Si2–F4", "group": "F", "length_ang": 1.688, "bond_order": 0.53, "charge": -0.64, "hydrogen_bonds_accepted": 0, "angle_from_the_leaving_atom": 87}, {"atoms": "Si2–F8", "group": "F", "length_ang": 1.695, "bond_order": 0.5, "charge": -0.62, "hydrogen_bonds_accepted": 0, "angle_from_the_leaving_atom": 89}, {"atoms": "Si2–O11", "group": "OH", "length_ang": 1.751, "bond_order": 0.54, "charge": -0.83, "hydrogen_bonds_accepted": 1, "angle_from_the_leaving_atom": 88}], "imaginary_modes_counted_as_real_per_cm": ["12i"]}, {"point": "saddle 4", "what": "Between the two ends of its descents, Si2–N5 breaks.", "unstable_mode_per_cm": "63i", "that_mode_mostly_changes": ["Si2–N5"], "free_energy_at_25_C_kJ_per_mol": {"ωB97M-V": -14.4, "PBE0-D3(BJ)": -0.7, "r²SCAN-D4": -16.8, "LC-ωPBE-D3(BJ)": -6.1, "ωB97M-V in C-PCM": -1.1}, "energy_without_thermal_terms_by_ωB97M-V_kJ_per_mol": -86.0, "centre": "Si2", "centre's_charge": 2.02, "centre's_neighbours": [{"atoms": "Si2–N5", "group": "NH(Si)(Si), which leaves", "length_ang": 2.922, "bond_order": 0.07, "charge": -1.17, "hydrogen_bonds_accepted": 0}, {"atoms": "Si2–F1", "group": "F", "length_ang": 1.648, "bond_order": 0.57, "charge": -0.59, "hydrogen_bonds_accepted": 1, "angle_from_the_leaving_atom": 176}, {"atoms": "Si2–F3", "group": "F", "length_ang": 1.688, "bond_order": 0.52, "charge": -0.6, "hydrogen_bonds_accepted": 1, "angle_from_the_leaving_atom": 83}, {"atoms": "Si2–F4", "group": "F", "length_ang": 1.652, "bond_order": 0.58, "charge": -0.61, "hydrogen_bonds_accepted": 0, "angle_from_the_leaving_atom": 74}, {"atoms": "Si2–F8", "group": "F", "length_ang": 1.676, "bond_order": 0.54, "charge": -0.62, "hydrogen_bonds_accepted": 0, "angle_from_the_leaving_atom": 85}, {"atoms": "Si2–O11", "group": "OH", "length_ang": 1.687, "bond_order": 0.65, "charge": -0.85, "hydrogen_bonds_accepted": 1, "angle_from_the_leaving_atom": 78}], "other_imaginary_modes_counted_as_real_per_cm": ["14i"]}, {"point": "the products' complex", "molecules": "SiHOF₄⁻ + Si₂H₈N⁺ + 5 H₂O", "free_energy_at_25_C_kJ_per_mol": {"ωB97M-V": -34.1, "PBE0-D3(BJ)": -24.5, "r²SCAN-D4": -32.7, "LC-ωPBE-D3(BJ)": -29.8, "ωB97M-V in C-PCM": -25.5}, "energy_without_thermal_terms_by_ωB97M-V_kJ_per_mol": -108.2, "centre": "Si2", "centre's_charge": 2.04, "centre's_neighbours": [{"atoms": "Si2–N5", "group": "NH₂(Si)(Si), which leaves", "length_ang": 3.82, "bond_order": 0, "charge": -0.96, "hydrogen_bonds_accepted": 0}, {"atoms": "Si2–F1", "group": "F", "length_ang": 1.637, "bond_order": 0.59, "charge": -0.6, "hydrogen_bonds_accepted": 0}, {"atoms": "Si2–F3", "group": "F", "length_ang": 1.697, "bond_order": 0.51, "charge": -0.64, "hydrogen_bonds_accepted": 0}, {"atoms": "Si2–F4", "group": "F", "length_ang": 1.635, "bond_order": 0.6, "charge": -0.6, "hydrogen_bonds_accepted": 0}, {"atoms": "Si2–F8", "group": "F", "length_ang": 1.692, "bond_order": 0.53, "charge": -0.65, "hydrogen_bonds_accepted": 0}, {"atoms": "Si2–O12", "group": "OH", "length_ang": 1.662, "bond_order": 0.69, "charge": -0.88, "hydrogen_bonds_accepted": 2}]}], "barrier": {"at_25_C_kJ_per_mol": {"ωB97M-V": 31.5, "PBE0-D3(BJ)": 36.0, "r²SCAN-D4": 32.4, "LC-ωPBE-D3(BJ)": 33.8, "ωB97M-V in C-PCM": 36.0}, "range_over_the_methods_kJ_per_mol": 4.5, "that_range_as_percent_of_ωB97M-V's_barrier": 14, "by_ωB97M-V_it_runs": "from intermediate 1 to saddle 1", "its_parts_by_ωB97M-V_kJ_per_mol": {"energy_in_a_vacuum": 68.4, "the_continuum": -43.7, "zero_point_energy": 1.3, "thermal_enthalpy": -3.1, "minus_T_times_entropy": 8.6}, "the_same_rise_by_the_structures'_B3LYP-D4_kJ_per_mol": 36.6}, "rates": [{"celsius": 25, "barrier_by_ωB97M-V_kJ_per_mol": 31.5, "log10_of_the_rate_per_second_with_1_mol_per_L_of_etchant": {"ωB97M-V": 7.3, "PBE0-D3(BJ)": 6.5, "r²SCAN-D4": 7.1, "LC-ωPBE-D3(BJ)": 6.9, "ωB97M-V in C-PCM": 6.5}}, {"celsius": 80, "barrier_by_ωB97M-V_kJ_per_mol": 38.9, "log10_of_the_rate_per_second_with_1_mol_per_L_of_etchant": {"ωB97M-V": 7.1, "PBE0-D3(BJ)": 6.4, "r²SCAN-D4": 7.5, "LC-ωPBE-D3(BJ)": 6.5, "ωB97M-V in C-PCM": 5.8}}], "no_reactants'_complex": "By ωB97M-V at 25 °C, the lowest that was found lies above both the separate reactants and a saddle or held point that leads on from it, so it's left out, and the path starts from the separate reactants.", "another_path": {"mechanism": "associative: the centre takes a new group, and the bond breaks afterwards", "points": ["held point 1", "intermediate 1", {"point": "saddle 5", "what": "Between the two ends of its descents, H26 moves from O10 to N5.", "unstable_mode_per_cm": "869i", "that_mode_mostly_changes": ["O10–H26", "N5–H26"], "free_energy_at_25_C_kJ_per_mol": {"ωB97M-V": 22.7, "PBE0-D3(BJ)": 25.0, "r²SCAN-D4": 16.5, "LC-ωPBE-D3(BJ)": 25.2, "ωB97M-V in C-PCM": 32.4}, "energy_without_thermal_terms_by_ωB97M-V_kJ_per_mol": -45.9, "centre": "Si2", "centre's_charge": 2.02, "centre's_neighbours": [{"atoms": "Si2–N5", "group": "NH(Si)(Si), which leaves", "length_ang": 1.811, "bond_order": 0.6, "charge": -1.21, "hydrogen_bonds_accepted": 0}, {"atoms": "Si2–F1", "group": "F", "length_ang": 1.678, "bond_order": 0.53, "charge": -0.61, "hydrogen_bonds_accepted": 0, "angle_from_the_leaving_atom": 91}, {"atoms": "Si2–F3", "group": "F", "length_ang": 1.624, "bond_order": 0.62, "charge": -0.58, "hydrogen_bonds_accepted": 0, "angle_from_the_leaving_atom": 121}, {"atoms": "Si2–F4", "group": "F", "length_ang": 1.632, "bond_order": 0.61, "charge": -0.57, "hydrogen_bonds_accepted": 1, "angle_from_the_leaving_atom": 120}, {"atoms": "Si2–F8", "group": "F", "length_ang": 1.698, "bond_order": 0.5, "charge": -0.6, "hydrogen_bonds_accepted": 1, "angle_from_the_leaving_atom": 89}], "other_changing_bonds": [{"atoms": "N5–H26", "length_ang": 1.238, "bond_order": 0.48}, {"atoms": "O10–H26", "length_ang": 1.297, "bond_order": 0.35}]}, {"point": "intermediate 5", "what": "an adduct", "molecules": "Si₃H₇NF₄ + 6 H₂O", "free_energy_at_25_C_kJ_per_mol": {"ωB97M-V": 6.4, "PBE0-D3(BJ)": 16.1, "r²SCAN-D4": 9.5, "LC-ωPBE-D3(BJ)": 10.7, "ωB97M-V in C-PCM": 15.6}, "energy_without_thermal_terms_by_ωB97M-V_kJ_per_mol": -61.4, "centre": "Si2", "centre's_charge": 2.04, "centre's_neighbours": [{"atoms": "Si2–N5", "group": "NH(Si)(Si), which leaves", "length_ang": 1.938, "bond_order": 0.48, "charge": -1.11, "hydrogen_bonds_accepted": 0}, {"atoms": "Si2–F1", "group": "F", "length_ang": 1.625, "bond_order": 0.6, "charge": -0.57, "hydrogen_bonds_accepted": 0, "angle_from_the_leaving_atom": 89}, {"atoms": "Si2–F3", "group": "F", "length_ang": 1.616, "bond_order": 0.62, "charge": -0.58, "hydrogen_bonds_accepted": 0, "angle_from_the_leaving_atom": 89}, {"atoms": "Si2–F4", "group": "F", "length_ang": 1.622, "bond_order": 0.6, "charge": -0.58, "hydrogen_bonds_accepted": 0, "angle_from_the_leaving_atom": 88}, {"atoms": "Si2–F8", "group": "F", "length_ang": 1.669, "bond_order": 0.56, "charge": -0.59, "hydrogen_bonds_accepted": 1, "angle_from_the_leaving_atom": 179}]}, {"point": "saddle 6", "what": "Between the two ends of its descents, Si2–O10 forms.", "unstable_mode_per_cm": "72i", "that_mode_mostly_changes": ["Si2–O10"], "free_energy_at_25_C_kJ_per_mol": {"ωB97M-V": 15.3, "PBE0-D3(BJ)": 29.8, "r²SCAN-D4": 20.0, "LC-ωPBE-D3(BJ)": 22.7, "ωB97M-V in C-PCM": 24.1}, "energy_without_thermal_terms_by_ωB97M-V_kJ_per_mol": -54.0, "centre": "Si2", "centre's_charge": 2.03, "centre's_neighbours": [{"atoms": "Si2–N5", "group": "NH(Si)(Si), which leaves", "length_ang": 1.944, "bond_order": 0.47, "charge": -1.11, "hydrogen_bonds_accepted": 0}, {"atoms": "Si2–F1", "group": "F", "length_ang": 1.622, "bond_order": 0.61, "charge": -0.58, "hydrogen_bonds_accepted": 0, "angle_from_the_leaving_atom": 87}, {"atoms": "Si2–F3", "group": "F", "length_ang": 1.63, "bond_order": 0.59, "charge": -0.58, "hydrogen_bonds_accepted": 0, "angle_from_the_leaving_atom": 88}, {"atoms": "Si2–F4", "group": "F", "length_ang": 1.622, "bond_order": 0.59, "charge": -0.59, "hydrogen_bonds_accepted": 0, "angle_from_the_leaving_atom": 91}, {"atoms": "Si2–F8", "group": "F", "length_ang": 1.666, "bond_order": 0.56, "charge": -0.59, "hydrogen_bonds_accepted": 1, "angle_from_the_leaving_atom": 175}, {"atoms": "Si2–O10", "group": "OH₂", "length_ang": 3.081, "bond_order": 0.05, "charge": -0.78, "hydrogen_bonds_accepted": 1, "angle_from_the_leaving_atom": 94}]}, "intermediate 3", "saddle 3", "intermediate 4", "saddle 4", "the products' complex"], "barrier_at_25_C_kJ_per_mol": {"ωB97M-V": 37.9, "PBE0-D3(BJ)": 37.7, "r²SCAN-D4": 37.0, "LC-ωPBE-D3(BJ)": 34.2, "ωB97M-V in C-PCM": 36.0}}, "ways_into_side_wells": [{"from": "intermediate 2", "to": "an adduct", "point": "saddle 7", "what": "Between the two ends of its descents, Si2–F8 breaks and H28 moves from O9 to F8.", "unstable_mode_per_cm": "96i", "that_mode_mostly_changes": ["Si2–F8", "O9–H28"], "free_energy_at_25_C_kJ_per_mol": {"ωB97M-V": 39.5, "PBE0-D3(BJ)": 54.1, "r²SCAN-D4": 39.9, "LC-ωPBE-D3(BJ)": 46.3, "ωB97M-V in C-PCM": 54.8}, "energy_without_thermal_terms_by_ωB97M-V_kJ_per_mol": -30.2, "centre": "Si2", "centre's_charge": 1.95, "centre's_neighbours": [{"atoms": "Si2–N5", "group": "N(Si)(Si), which leaves", "length_ang": 1.752, "bond_order": 0.67, "charge": -1.35, "hydrogen_bonds_accepted": 0}, {"atoms": "Si2–F1", "group": "F", "length_ang": 1.661, "bond_order": 0.55, "charge": -0.61, "hydrogen_bonds_accepted": 0, "angle_from_the_leaving_atom": 100}, {"atoms": "Si2–F3", "group": "F", "length_ang": 1.656, "bond_order": 0.57, "charge": -0.61, "hydrogen_bonds_accepted": 0, "angle_from_the_leaving_atom": 104}, {"atoms": "Si2–F4", "group": "F", "length_ang": 1.682, "bond_order": 0.52, "charge": -0.59, "hydrogen_bonds_accepted": 1, "angle_from_the_leaving_atom": 98}, {"atoms": "Si2–F8", "group": "FH", "length_ang": 2.394, "bond_order": 0.15, "charge": -0.55, "hydrogen_bonds_accepted": 0, "angle_from_the_leaving_atom": 179}, {"atoms": "Si2–O12", "group": "OH₂", "length_ang": 1.804, "bond_order": 0.47, "charge": -0.7, "hydrogen_bonds_accepted": 0, "angle_from_the_leaving_atom": 100}], "other_changing_bonds": [{"atoms": "F8–H28", "length_ang": 1.067, "bond_order": 0.48}, {"atoms": "O9–H28", "length_ang": 1.308, "bond_order": 0.34}]}, {"from": "an adduct", "to": "an adduct", "point": "saddle 8", "what": "Between the two ends of its descents, H26 moves from O11 to O14.", "unstable_mode_per_cm": "482i", "that_mode_mostly_changes": ["O14–H26", "O11–H26"], "free_energy_at_25_C_kJ_per_mol": {"ωB97M-V": 12.6, "PBE0-D3(BJ)": 12.8, "r²SCAN-D4": 5.9, "LC-ωPBE-D3(BJ)": 10.5, "ωB97M-V in C-PCM": 26.1}, "energy_without_thermal_terms_by_ωB97M-V_kJ_per_mol": -53.1, "centre": "Si2", "centre's_charge": 1.97, "centre's_neighbours": [{"atoms": "Si2–N5", "group": "N(Si)(Si), which leaves", "length_ang": 1.74, "bond_order": 0.72, "charge": -1.34, "hydrogen_bonds_accepted": 0}, {"atoms": "Si2–F1", "group": "F", "length_ang": 1.704, "bond_order": 0.49, "charge": -0.63, "hydrogen_bonds_accepted": 0, "angle_from_the_leaving_atom": 92}, {"atoms": "Si2–F3", "group": "F", "length_ang": 1.64, "bond_order": 0.6, "charge": -0.6, "hydrogen_bonds_accepted": 0, "angle_from_the_leaving_atom": 120}, {"atoms": "Si2–F4", "group": "F", "length_ang": 1.703, "bond_order": 0.49, "charge": -0.63, "hydrogen_bonds_accepted": 0, "angle_from_the_leaving_atom": 92}, {"atoms": "Si2–O11", "group": "OH₂", "length_ang": 1.704, "bond_order": 0.61, "charge": -0.78, "hydrogen_bonds_accepted": 0, "angle_from_the_leaving_atom": 123}], "other_changing_bonds": [{"atoms": "O11–H26", "length_ang": 1.19, "bond_order": 0.42}, {"atoms": "O14–H26", "length_ang": 1.221, "bond_order": 0.4}]}], "net_reaction": {"about": "That bond's reaction with the neutral reagent, between separate molecules in the continuum with no explicit water, each at 1 mol/L but for water, which is pure. Against eight measured equilibria, ωB97M-V's net reactions are 28 kJ/mol (109%) too favourable for the four in which HF replaces a borate's OH, and 6 (47%) off on average for the rest. Against the NBS tables (Wagman et al., J. Phys. Chem. Ref. Data 11, Suppl. 2, 1982), ωB97M-V in SMD hydrates a lone HF 14 kJ/mol (43%) too weakly, and a water 4 kJ/mol (16%) too strongly, which by itself makes the side with HF too high.", "smiles": "F + F[Si](F)(F)N([SiH3])[SiH3] >> F[Si](F)(F)F + [SiH3]N[SiH3]", "free_energy_at_25_C_kJ_per_mol": {"ωB97M-V": -50.0, "PBE0-D3(BJ)": -47.3, "r²SCAN-D4": -57.0, "LC-ωPBE-D3(BJ)": -43.2, "CCSD(T)": -53.4, "ωB97M-V in C-PCM": -51.4}, "energy_without_thermal_terms_by_ωB97M-V_kJ_per_mol": -40.1}, "other_saddles_or_held_points": {"about": "These are the structures' own B3LYP-D4 energies, with no thermal terms, above the separate reactants. None is on the paths above.", "list": [{"between": ["the products' complex", "intermediate 3"], "is_a_saddle": true, "energy_kJ_per_mol": -64.0, "changing_bonds_ang": ["Si–N 2.70", "O–H 1.41", "O–H 1.06"]}, {"between": ["an adduct", "an adduct"], "is_a_saddle": true, "energy_kJ_per_mol": -37.5, "changing_bonds_ang": ["N–H 1.32", "F–H 1.13"]}, {"between": ["intermediate 4", "an adduct"], "is_a_saddle": true, "energy_kJ_per_mol": -22.8, "changing_bonds_ang": ["Si–F 2.68", "F–H 1.19", "O–H 1.16"]}]}, "starts_in_the_search": 8387, "series": ["Si–N(SiH₃)₂, with NH₂ or F on the centre, in which what changes is the number of F groups on the centre", "SiF₃ bound to N, in which what changes is the group that leaves", "SiF₃ bound to SiH₃ through a bridge, in which what changes is the bridge", "SiF₃–N(SiH₃)₂ with each etchant"], "structures_ang": {"the separate cluster": ["F -1.927 -1.935 0.408", "Si -1.650 -0.385 0.175", "F -2.467 0.034 -1.125", "F -2.358 0.335 1.406", "N -0.030 0.000 -0.006", "Si 1.137 -0.373 1.275", "Si 0.601 0.782 -1.466", "H 1.771 0.876 1.752", "H 2.174 -1.291 0.753", "H 0.373 -1.018 2.368", "H 2.046 0.982 -1.212", "H 0.401 -0.089 -2.646", "H -0.073 2.082 -1.682"], "held point 1": ["F -1.323 0.248 0.422", "Si -1.932 0.852 -0.917", "F -3.442 1.194 -0.524", "F -2.013 -0.336 -1.967", "N -1.133 2.205 -1.502", "Si -0.136 2.255 -2.965", "Si -1.241 3.740 -0.622", "F 1.071 -0.282 -1.579", "O -0.890 -1.916 2.848", "O 1.559 -0.715 2.486", "O 1.681 1.204 0.577", "O 2.494 -2.870 1.079", "O 0.718 -2.505 -0.890", "O -1.601 -2.850 0.384", "H -0.503 3.511 -3.666", "H 1.300 2.322 -2.626", "H -0.441 1.091 -3.819", "H -2.233 4.635 -1.260", "H 0.094 4.378 -0.657", "H -1.650 3.438 0.769", "H -0.174 -2.627 -0.451", "H -1.517 -1.265 3.197", "H -0.038 -1.426 2.747", "H 0.885 -1.321 -1.252", "H 2.025 -0.414 3.281", "H 1.623 0.031 1.831", "H 1.487 0.700 -0.248", "H 2.575 1.555 0.453", "H 2.216 -2.132 1.676", "H 1.392 -2.701 -0.177", "H 2.336 -3.682 1.586", "H -1.391 -2.523 1.297", "H -1.796 -3.793 0.491"], "intermediate 1": ["F -0.636 0.686 0.916", "Si -0.280 1.022 -0.643", "F -1.955 0.924 -1.004", "F 1.386 0.966 -0.232", "N -0.160 2.638 -1.242", "Si 1.370 3.489 -1.130", "Si -1.571 3.404 -1.950", "F -0.038 -0.276 -1.624", "O 0.025 -1.836 2.928", "O 2.239 -0.805 1.688", "O -3.288 -1.181 0.176", "O 2.572 -3.199 0.374", "O 0.202 -3.002 -0.908", "O -1.422 -2.769 1.021", "H 2.435 2.859 -1.948", "H 1.155 4.859 -1.655", "H 1.842 3.617 0.269", "H -1.156 4.747 -2.423", "H -2.668 3.594 -0.972", "H -2.088 2.658 -3.123", "H -0.763 -2.884 0.220", "H -0.414 -1.137 3.438", "H 0.825 -1.409 2.530", "H 1.103 -3.099 -0.496", "H 2.943 -0.423 2.234", "H 1.996 -0.111 1.039", "H -2.890 -0.387 -0.238", "H -3.860 -0.843 0.883", "H 3.356 -3.181 -0.196", "H 0.199 -2.112 -1.305", "H 2.574 -2.334 0.850", "H -0.883 -2.357 1.793", "H -2.151 -2.117 0.731"], "saddle 1": ["F 2.756 -1.810 -0.195", "Si 1.554 -0.865 0.400", "F 2.306 -0.445 1.844", "F 0.569 -0.955 -0.996", "N 0.463 -1.965 1.250", "Si 0.535 -2.073 2.983", "Si -0.596 -2.998 0.333", "F 2.091 0.606 -0.210", "O 2.054 1.804 -2.647", "O -0.230 3.409 0.136", "O -2.753 0.413 0.514", "O -0.191 0.966 1.264", "O -0.343 2.645 -2.280", "O -1.573 0.376 -2.006", "H -0.546 -2.991 3.428", "H 1.814 -2.625 3.499", "H 0.287 -0.770 3.653", "H 0.106 -3.662 -0.794", "H -1.092 -4.071 1.233", "H -1.791 -2.304 -0.211", "H 0.612 2.339 -2.506", "H -0.890 1.790 -2.234", "H 2.141 1.175 -3.381", "H 0.588 3.895 0.326", "H -0.154 2.545 0.628", "H -3.053 -0.481 0.738", "H -2.505 0.362 -0.436", "H 2.146 1.270 -1.829", "H -1.127 0.691 1.090", "H -0.297 3.008 -1.305", "H -0.102 0.955 2.229", "H -1.952 -0.043 -2.794", "H -0.824 -0.193 -1.725"], "intermediate 2": ["F 1.493 -2.862 0.142", "Si 1.121 -1.228 0.320", "F 2.599 -0.880 1.065", "F -0.390 -1.468 -0.528", "N 0.264 -1.383 1.908", "Si 1.081 -0.888 3.346", "Si -1.295 -2.117 1.970", "F 1.851 -0.894 -1.205", "O 0.995 0.168 -3.497", "O -1.714 2.217 -1.518", "O -1.667 1.525 1.160", "O 0.742 0.641 0.334", "O 1.033 2.323 -1.759", "O -1.364 -0.080 -2.466", "H 0.121 -0.935 4.483", "H 2.226 -1.758 3.731", "H 1.587 0.508 3.280", "H -2.396 -1.243 1.468", "H -1.381 -3.396 1.220", "H -1.633 -2.425 3.386", "H 1.732 2.994 -1.748", "H 1.181 1.778 -2.562", "H 1.295 -0.180 -4.351", "H -1.821 2.068 -0.550", "H -1.573 0.882 -2.075", "H -1.684 2.162 1.892", "H -2.267 0.807 1.423", "H 1.439 -0.358 -2.794", "H 0.924 1.207 -0.464", "H -0.779 2.514 -1.609", "H -0.134 0.924 0.707", "H -0.517 0.020 -3.020", "H -1.071 -0.642 -1.690"], "saddle 2": ["F 0.281 0.296 -1.437", "Si -0.232 1.510 -0.331", "F 0.570 2.666 -1.273", "F -0.879 2.728 0.650", "N 1.200 1.204 0.784", "Si 0.927 1.302 2.512", "Si 2.737 1.861 0.255", "F -1.258 0.379 0.408", "O 1.816 -1.408 0.432", "O -1.837 -2.283 0.493", "O 0.373 -2.845 1.735", "O -1.724 1.816 -1.513", "O -0.984 -1.997 -2.136", "O -3.088 -0.247 -2.341", "H -0.399 0.772 2.889", "H 1.057 2.691 3.029", "H 1.963 0.485 3.198", "H 3.100 1.360 -1.090", "H 3.770 1.387 1.217", "H 2.793 3.344 0.267", "H 0.323 -2.532 2.654", "H 1.535 -0.426 0.559", "H 1.641 -1.616 -0.502", "H -2.434 -0.987 -2.342", "H -1.763 -1.308 0.551", "H 1.128 -2.104 1.090", "H -0.542 -2.686 1.320", "H -1.587 -2.450 -0.442", "H -1.491 2.322 -2.308", "H -0.580 -2.498 -2.860", "H -0.386 -1.240 -1.952", "H -3.769 -0.507 -1.701", "H -2.262 1.010 -1.817"], "intermediate 3": ["F -0.962 1.762 0.415", "Si -1.336 0.113 0.433", "F -1.774 0.143 -1.197", "F -2.915 0.385 0.912", "N -1.739 -1.839 0.419", "Si -0.754 -2.833 -0.741", "Si -1.798 -2.569 2.082", "F -0.813 -0.049 2.022", "O 1.394 0.705 -2.165", "O 2.311 0.056 1.582", "O 0.354 -0.320 -0.093", "O 2.878 2.702 -1.032", "O 1.466 2.653 1.342", "O -0.905 1.819 -3.202", "H -1.556 -4.055 -0.983", "H -0.541 -2.119 -2.007", "H 0.502 -3.197 -0.059", "H -2.735 -1.807 2.924", "H -2.309 -3.947 1.888", "H -0.428 -2.633 2.618", "H -2.707 -1.872 0.067", "H 0.663 1.153 -2.654", "H 1.420 3.388 1.972", "H 2.130 1.019 1.695", "H 2.183 -0.335 2.460", "H 1.083 -0.256 0.608", "H 0.743 0.096 -0.963", "H 3.787 2.422 -0.846", "H 2.442 2.757 -0.150", "H 0.541 2.453 1.085", "H 1.964 1.434 -1.810", "H -1.386 1.268 -2.553", "H -1.201 1.503 -4.070"], "saddle 3": ["F -0.816 1.757 0.626", "Si -1.135 0.088 0.619", "F -1.600 0.120 -1.013", "F -2.740 0.346 1.075", "N -1.541 -1.896 0.619", "Si -3.309 -2.273 0.505", "Si -0.422 -2.839 -0.454", "F -0.678 -0.080 2.233", "O 1.576 0.643 -1.845", "O 2.526 0.054 1.864", "O 0.505 -0.314 0.101", "O 2.974 2.625 -0.828", "O 1.598 2.636 1.538", "O -0.577 1.612 -3.051", "H -3.428 -3.736 0.302", "H -3.959 -1.914 1.777", "H -3.877 -1.578 -0.663", "H 0.863 -3.035 0.240", "H -1.060 -4.166 -0.643", "H -0.299 -2.192 -1.769", "H -1.271 -2.156 1.579", "H 0.852 1.047 -2.408", "H 1.544 3.398 2.134", "H 2.304 1.009 1.939", "H 2.402 -0.308 2.754", "H 1.196 -0.289 0.813", "H 1.040 0.181 -0.919", "H 3.893 2.372 -0.650", "H 2.549 2.711 0.060", "H 0.676 2.422 1.278", "H 2.143 1.403 -1.501", "H -1.130 1.130 -2.402", "H -0.797 1.224 -3.912"], "intermediate 4": ["F -0.954 1.822 0.612", "Si -1.302 0.157 0.524", "F -1.845 0.299 -1.085", "F -2.882 0.411 1.063", "N -1.770 -1.800 0.406", "Si -0.728 -2.692 -0.777", "Si -1.884 -2.608 2.020", "F -0.790 -0.097 2.120", "O 1.365 0.707 -2.064", "O 2.419 0.023 1.641", "O 0.292 -0.258 -0.071", "O 2.696 2.714 -1.107", "O 1.526 2.630 1.355", "O -0.801 1.529 -3.265", "H -1.465 -3.952 -1.056", "H -0.572 -1.952 -2.038", "H 0.547 -3.038 -0.122", "H -2.788 -1.852 2.902", "H -2.457 -3.952 1.764", "H -0.523 -2.765 2.564", "H -2.725 -1.803 0.019", "H 0.613 1.064 -2.638", "H 1.521 3.376 1.973", "H 2.210 0.982 1.717", "H 2.307 -0.331 2.536", "H 1.002 -0.278 0.614", "H 0.879 0.278 -1.192", "H 3.641 2.517 -1.015", "H 2.345 2.765 -0.182", "H 0.585 2.429 1.156", "H 1.912 1.501 -1.733", "H -1.343 1.116 -2.559", "H -1.033 1.057 -4.080"], "saddle 4": ["F -1.050 2.208 0.849", "Si -1.302 0.590 0.663", "F -1.795 0.689 -0.948", "F -2.897 0.424 1.062", "N -1.935 -2.243 0.327", "Si -0.928 -2.766 -0.995", "Si -1.848 -2.889 1.941", "F -0.914 0.179 2.240", "O 1.398 0.551 -1.981", "O 2.293 0.113 1.816", "O 0.170 -0.036 0.128", "O 2.730 2.598 -1.192", "O 1.689 2.797 1.336", "O -0.660 1.286 -3.374", "H -1.405 -4.054 -1.573", "H -0.921 -1.770 -2.088", "H 0.437 -2.992 -0.468", "H -2.752 -2.127 2.830", "H -2.251 -4.322 2.004", "H -0.444 -2.805 2.406", "H -2.884 -1.982 0.046", "H 0.681 0.851 -2.637", "H 1.890 3.572 1.884", "H 2.189 1.090 1.811", "H 2.179 -0.150 2.742", "H 0.863 -0.146 0.825", "H 0.872 0.278 -1.118", "H 3.680 2.420 -1.122", "H 2.415 2.730 -0.263", "H 0.716 2.779 1.249", "H 1.958 1.370 -1.717", "H -1.250 1.096 -2.616", "H -0.924 0.662 -4.068"], "the products' complex": ["F -2.182 -2.549 -1.805", "Si -0.818 -2.688 -0.912", "F -1.722 -2.364 0.488", "F -0.470 -4.178 -0.333", "N -0.961 0.552 1.106", "Si -0.623 0.391 2.890", "Si -2.709 0.618 0.587", "F 0.056 -3.025 -2.321", "O 2.103 -1.194 1.462", "O 1.818 -0.075 -2.177", "O 2.794 1.125 0.048", "O 0.147 -1.386 -0.545", "O -0.174 1.791 -2.568", "O 0.421 2.643 -0.063", "H 0.712 0.965 3.133", "H -0.713 -1.042 3.215", "H -1.685 1.171 3.558", "H -3.117 2.021 0.797", "H -3.464 -0.295 1.463", "H -2.749 0.240 -0.836", "H 0.161 2.466 -1.006", "H -0.496 -0.226 0.563", "H 2.796 -1.871 1.431", "H 2.473 -0.442 -2.789", "H 2.323 0.370 -1.444", "H 2.593 0.365 0.641", "H 2.026 1.731 0.134", "H -0.476 1.419 0.740", "H 0.770 -1.047 -1.239", "H -1.021 1.319 -2.546", "H 0.512 1.082 -2.565", "H 0.226 3.576 0.110", "H 1.449 -1.466 0.784"], "saddle 5": ["F -1.463 1.447 3.288", "Si -1.346 0.096 2.298", "F -2.497 -0.654 3.164", "F 0.217 -0.087 2.728", "N -1.772 1.077 0.837", "Si -1.983 2.862 1.070", "Si -3.048 0.304 -0.200", "F -1.218 -1.273 1.303", "O 3.097 -1.087 -2.866", "O 0.259 1.131 -0.674", "O 3.179 -1.708 -0.214", "O 0.382 -0.919 -2.399", "O 2.348 0.655 0.896", "O 0.564 -2.655 -0.348", "H -3.184 3.135 1.884", "H -2.173 3.402 -0.295", "H -0.749 3.421 1.649", "H -3.844 1.416 -0.762", "H -3.903 -0.551 0.644", "H -2.386 -0.458 -1.274", "H 0.031 -2.191 0.324", "H 3.457 -0.210 -3.071", "H 0.253 0.407 -1.359", "H 2.118 -0.967 -2.852", "H 1.083 0.979 -0.119", "H -0.773 1.042 0.107", "H 3.287 -1.505 -1.179", "H -0.342 -1.084 -3.022", "H 0.346 -1.648 -1.721", "H 1.868 0.414 1.706", "H 2.717 -0.198 0.560", "H 1.498 -2.408 -0.162", "H 3.979 -2.184 0.057"], "intermediate 5": ["F -0.701 -2.014 -0.818", "Si -1.592 -0.912 -0.023", "F -0.868 0.127 0.980", "F -3.180 -0.788 -0.328", "N -1.272 0.331 -1.476", "Si -1.213 -0.431 -3.129", "Si -2.330 1.811 -1.430", "F -1.880 -1.989 1.218", "O 2.243 -1.332 2.127", "O 2.265 -1.207 -0.644", "O 1.642 1.111 3.125", "O 1.193 2.825 1.071", "O 1.322 1.324 -1.142", "O 0.147 -3.007 2.873", "H -2.289 -1.436 -3.199", "H 0.130 -1.007 -3.316", "H -1.457 0.664 -4.094", "H -3.543 1.499 -2.212", "H -2.644 2.115 -0.022", "H -1.554 2.897 -2.061", "H -0.603 -2.727 2.315", "H 2.242 -1.305 1.140", "H 1.839 0.204 2.763", "H 1.964 -0.292 -0.856", "H 1.547 -1.778 -0.958", "H 0.839 1.001 3.657", "H -0.292 0.696 -1.324", "H 1.365 2.217 1.838", "H 1.860 3.524 1.147", "H 1.671 1.844 -1.881", "H 1.328 1.926 -0.346", "H 0.298 -3.935 2.638", "H 1.520 -1.955 2.370"], "saddle 6": ["F 0.985 0.512 1.436", "Si 0.251 -0.923 1.617", "F -0.136 -2.193 0.672", "F -0.379 -1.093 3.102", "N -1.382 -0.069 0.998", "Si -2.678 -1.208 0.415", "Si -2.054 1.172 2.148", "F 1.699 -1.646 2.015", "O 0.778 3.199 -0.598", "O 1.644 -0.759 -1.126", "O -0.256 -0.571 -2.994", "O 3.255 -2.798 -0.048", "O 3.001 1.632 -0.931", "O -1.143 1.417 -1.399", "H -2.843 -2.268 1.425", "H -2.305 -1.715 -0.916", "H -3.910 -0.390 0.330", "H -0.951 1.787 2.905", "H -2.759 2.168 1.317", "H -2.997 0.459 3.032", "H -0.884 0.736 -2.077", "H 0.615 3.345 0.346", "H -0.869 -1.314 -2.894", "H 2.245 -1.499 -0.897", "H 2.187 0.063 -1.076", "H 0.481 -0.754 -2.350", "H -1.138 0.481 0.137", "H 2.812 -2.599 0.797", "H 2.994 -3.708 -0.256", "H 2.235 2.250 -0.815", "H 3.442 1.926 -1.742", "H -1.998 1.774 -1.684", "H 0.059 2.587 -0.889"], "saddle 7": ["F 1.269 -2.189 -0.008", "Si 0.983 -0.751 0.773", "F 2.548 -0.695 1.312", "F 0.833 0.900 1.049", "N 0.090 -1.328 2.166", "Si -0.237 -0.236 3.476", "Si -0.499 -2.961 2.170", "F 2.180 0.069 -1.130", "O 0.976 0.569 -3.115", "O -1.989 1.513 -0.420", "O 1.668 3.185 -0.326", "O -0.371 -0.540 -0.400", "O -0.257 2.770 -2.273", "O -0.674 -1.655 -2.754", "H -0.754 -1.015 4.629", "H 0.988 0.478 3.915", "H -1.259 0.788 3.130", "H 0.589 -3.966 2.295", "H -1.411 -3.134 3.329", "H -1.263 -3.274 0.936", "H 0.433 3.035 -1.618", "H 0.452 1.394 -2.882", "H 0.322 -0.160 -3.193", "H -2.036 1.971 0.436", "H -2.904 1.265 -0.629", "H 1.514 3.924 0.282", "H 1.455 2.385 0.193", "H 1.643 0.291 -2.025", "H -0.474 -1.056 -1.254", "H -0.976 2.417 -1.710", "H -0.974 0.265 -0.389", "H -1.598 -1.737 -3.040", "H -0.269 -2.520 -2.927"], "saddle 8": ["F 1.032 2.297 -0.659", "Si 1.843 0.830 -0.958", "F 2.779 1.593 -2.068", "F 2.577 -0.649 -1.377", "N 2.371 0.700 0.695", "Si 2.944 -0.839 1.289", "Si 2.333 2.107 1.722", "F -1.078 -1.217 2.046", "O -1.972 1.242 -1.013", "O -2.031 -2.521 -0.184", "O 0.376 0.165 -1.515", "O -1.464 1.126 1.636", "O -3.830 -0.722 -1.342", "O -0.088 -2.175 -1.851", "H 3.016 -0.745 2.770", "H 2.010 -1.942 0.961", "H 4.301 -1.194 0.802", "H 2.937 3.294 1.074", "H 3.121 1.804 2.943", "H 0.964 2.473 2.176", "H -4.678 -0.573 -0.892", "H -2.233 2.078 -1.427", "H -2.698 0.593 -1.197", "H -2.727 -1.926 -0.546", "H -1.731 -2.090 0.644", "H 0.189 -0.996 -1.691", "H -0.489 0.651 -1.365", "H -1.218 -0.214 1.875", "H -1.653 1.248 0.667", "H -4.067 -0.957 -2.254", "H -0.668 1.654 1.820", "H 0.674 -2.718 -1.591", "H -0.838 -2.377 -1.187"]}, "run_times": ["search by a learned potential (OrbMol-v2) plus a model of solvation (33 atoms): 929 s on 32 vCPUs (AMD EPYC).", "convergence of saddles, with the descents to their ends, by B3LYP-D4 in C-PCM water, in PySCF, 12 runs (33 atoms): 349 to 1,498 s each on 16 vCPUs (AMD EPYC, Intel Xeon).", "relaxation of the lowest candidates by B3LYP-D4 in C-PCM water, in PySCF, 7 runs (33 atoms): 437 to 1,120 s each on 16 vCPUs (AMD EPYC, Intel Xeon).", "vibrations by B3LYP-D4 in C-PCM water, in PySCF, 16 runs (33 atoms): 862 to 1,708 s each on 32 vCPUs (AMD EPYC, Intel Xeon).", "def2-TZVPD single points in PySCF, in four functionals in SMD water, and in ωB97M-V also in C-PCM and a vacuum, 18 runs (33 atoms): 721 to 1,296 s each on 8 vCPUs (AMD EPYC, Intel Xeon).", "search by a learned potential (OrbMol-v2) plus a model of solvation, 3 runs (13 to 20 atoms): 105 to 680 s each on 16 vCPUs (AMD EPYC, Intel Xeon).", "relaxation of the lowest candidates by B3LYP-D4 in C-PCM water, in PySCF, 9 runs (2 to 20 atoms): 12 to 297 s each on 4 vCPUs (AMD EPYC, Intel Xeon).", "vibrations by B3LYP-D4 in C-PCM water, in PySCF, 2 runs (13 to 20 atoms): 154 to 299 s each on 16 vCPUs (Intel Xeon).", "search by a learned potential (OrbMol-v2) plus a model of solvation, 3 runs (2 to 10 atoms): 11 to 133 s each on 4 vCPUs (AMD EPYC, Intel Xeon).", "vibrations by B3LYP-D4 in C-PCM water, in PySCF, 3 runs (2 to 10 atoms): 7 to 86 s each on 4 vCPUs (AMD EPYC).", "def2-TZVPD single points in PySCF, in four functionals in SMD water, and in ωB97M-V also in C-PCM and a vacuum, 5 runs (2 to 20 atoms): 11 to 288 s each on 4 vCPUs (AMD EPYC, Intel Xeon)."]}